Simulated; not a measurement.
{"formula": "Ca3Ni2Ga4", "space_group": "C2/m", "property": "optical response and colour of a metal", "method": {"name": "r²SCAN", "program": "dft", "known_error": "In our tests on 21 metals, its reflectance near 633 nm missed the measured one by 4 percentage points in the median, but by 19 to 28 in copper, TiN and AuAl₂, and in an earlier test by 38 in VN."}, "notes": ["The spectrum is that of independent particles, without local fields or spin–orbit coupling. The free electrons' damping isn't calculated, but taken as 0.1 eV. The transitions between bands are smeared by 0.1 eV, and their lifetimes, which would smooth peaks and dips, are left out.", "A reflectance is a flat surface's at normal incidence, and the colour is that of its mirror reflection in daylight. They and ε are means over polarisations. The film is free-standing and has that mean ε, and the sunlight is AM1.5G. The sphere is far smaller than the wavelength, and a value for a range is a mean over photon energy.", "The lowest plasmon is taken as the first energy at which ε₁ rises through zero with an ε₂ under 2, or under 5 if that zero is sharp. The strongest peak of energy loss can lie far higher. Over 8 eV ε₁ often grazes zero, so the plasmon can be many eV wide, and another zero could have counted. Its energy hasn't been tested against measurement."], "values": {"unscreened_plasma_energy_of_free_electrons_eV": 3.69, "least_unscreened_plasma_energy_over_polarisations_eV": 2.19, "polarisation_of_plasmon_and_onset": "in the direction in which the crystal conducts best", "lowest_plasmon_eV": 13.08, "interband_onset_eV": null, "reflectance_percent": {"450 nm": 50, "550 nm": 56, "633 nm": 58, "650 nm": 58}, "permittivity_at_633_nm": {"ε1": -5.8, "ε2": 14}, "interband_ε2": {"0.5 eV": 76, "0.75 eV": 38, "1 eV": 31, "1.25 eV": 20, "1.5 eV": 16, "2 eV": 14, "3 eV": 6.7, "5 eV": 5.5}, "plasmonic_quality_−ε1/ε2_at_633_nm": 0.41, "colour_CIELAB": {"L*": 79, "a*": -1, "b*": 5, "C*": 5}, "sunlight_absorbed_by_an_opaque_piece_percent": 40, "daylight_through_a_10_nm_film_percent": 35, "width_of_hyperbolic_range_eV": 0.0, "absorption_of_a_small_sphere_in_water_um2_per_um3": {"400 to 700 nm": 24, "700 to 1350 nm": 6.1}, "mean_interband_ε2_from_800_to_2500_nm": 32}, "structure": {"cell": {"a": 10.805, "b": 4.16, "c": 8.449, "beta": 106.82}, "sites": [["Ca", "2a", 0, 0, 0], ["Ca", "4i", 0.3812, 0, 0.6235], ["Ni", "4i", 0.3137, 0, 0.2264], ["Ga", "4i", 0.0959, 0, 0.6462], ["Ga", "4i", 0.2827, 0, 0.9276]], "relaxed_in": "r²SCAN", "starting_structure": "a calculated one from the Alexandria database"}, "ground_state": {"method": "r²SCAN", "program": "dft", "energy_above_hull_meV_per_atom": 69, "magnetic_order": "none"}, "notes_on_the_results": {"notes": ["The free electrons' plasma energy is 3.69 eV (4.4 along b, 4.1 at 47° from c and 2.2 at 30° from a). The plasmon is given for light polarised in the direction in which the crystal conducts best. That polarisation's ε₁ first rises through zero at 3.24 eV, but with an ε₂ of 5.7 that is too damped to count as a plasmon. The lowest zero that is sharp, or has little loss, is the plasmon at 13.08 eV.", "For light polarised in the direction in which the crystal conducts best, the ε₂ of the transitions between bands is already over 1 at 0.3 eV, the lowest energy that is looked at, so no onset is given. A clear window, in which it stays under 1 just above the plasmon, is looked for only where the plasmon lies under 5 eV.", "At 633 nm, by axis, ε is −13 + 21i at 31° from c, −8.8 + 11i along b and 4.4 + 12i at 14° from a. Depending on the polarisation, the reflectance runs from 40 to 68%, a contrast of 29 points by the unrounded values.", "The absorption of a small sphere of it in water has no strong, clear peak between 0.5 and 5 eV, but rises to 72 μm² per μm³ by 5 eV. The sphere's plasmon needs ε₁ near −3.5 and a small ε₂.", "From 0.88 eV to 5.62 eV, ε₁ is negative for one polarisation and positive for another. But to count as hyperbolic it has to be larger in size than ε₂ in both, and no such range is 0.05 eV wide. Within that stretch it comes nearest at 3.64 eV, where ε is −3.7 + 5.3i at 45° from c and 3.6 + 6.7i at 28° from a.", "The remaining notes are on the crystal's structure and ground state.", "Another structure of this formula, one from Alexandria in space group C2/m too but with its atoms arranged differently, lies 20 meV per atom below the crystal."]}, "run_times": {"this_property": ["r²SCAN single point with independent-particle optics (9 atoms, 384 k-points, 138 bands, k·p interpolation between the k-points): 45 s on 16 vCPUs (Intel Xeon)."]}}